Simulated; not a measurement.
{"formula": "SrC2", "space_group": "C2/c", "property": "lattice thermal conductivity", "of": {"temperature_K": 600}, "method": {"name": "the phonons' Boltzmann equation with three-phonon, four-phonon and isotope scattering, and wave-like tunnelling between branches, on forces from r²SCAN", "program": "The DFT code, phono3py 4.13 and FourPhonon 1.3, with our own scripts for the force constants", "known_error": "In our tests near 300 K, some in PBEsol, crystals that were too anharmonic for this method or had imaginary modes came out at 0.3 to 4 times the measured value."}, "notes": ["Wavevectors q are in the reciprocal axes of the conventional cell.", "The remaining notes are on the crystal's structure and ground state.", "The gap in r²SCAN is typically 20 to 30% too narrow, by our tests."], "caution": "Some of these results are doubtful; see the notes after them.", "values": {"conductivity_W_per_m_K": null}, "structure": {"cell": {"a": 7.04, "b": 4.457, "c": 7.718, "beta": 107.35}, "sites": [["Sr", "4e", 0, 0.1796, 0.25], ["C", "8f", 0.2221, 0.3543, 0.9439]], "relaxed_in": "r²SCAN", "starting_structure": "a calculated one from the Materials Project"}, "ground_state": {"method": "r²SCAN", "program": "dft", "energy_above_hull_meV_per_atom": 7, "magnetic_order": "none"}, "notes_on_the_results": {"notes": ["The conductivity isn't settled, since the calculation gives its phonons a mean width of 94.6% of their frequencies, counting none as over 100%, which is too wide for the method, whose limit is 8%. That width may be the method's error, since the crystal has stiff bonds, with phonons up to 1915 cm⁻¹, and where such bonds swing, as in a molecular ion, this method can overstate four-phonon scattering. Without four-phonon scattering, whose calculated rates are unsure once they are so high, the mean width would be 6.3%. The fitted force constants give no imaginary phonon.", "The solution itself came to 1.01 W/(m K), as a mean over directions. That and the figures below may be far off, and count as no values. In our tests, crystals that were too anharmonic mostly came out at 0.4 to 0.9 times their measured conductivities, but CuI at 4 times. The force constants were fitted to the forces in 244 randomly displaced supercells, with Born charges found by perturbation theory with r²SCAN.", "By direction, the solution came to 0.17 W/(m K) along a, 1.57 along b and 1.07 along c, and its principal values are 0.14, 1.30 and 1.57. The lowest lies 9° from a.", "The heat capacity is 1.92 MJ/(m³ K). In displacements as large as classical thermal motion's, the cubic forces are 30% of the harmonic ones. The strongest bonds set that figure, which says little of a loosely held atom. Over all the modes, most of which carry little heat, the phonons' widths are on average 94.6% of their frequencies, and would be 6.3% without four-phonon scattering. Four-phonon collisions make 92% of the scattering of those that carry the heat.", "Half of the heat is carried by phonons below 81 cm⁻¹, and nine tenths below 310, in a spectrum that reaches 1915 and whose widest gap runs from 353 to 1912. Half is carried by free paths of over 0.12 nm, in modes that hold 3.9% of the heat capacity. Half is carried by phonons that are faster than 2.4 km/s, and half by those that live longer than 0.05 ps. These medians follow whichever modes still carry the heat, so more scattering can raise them. Those figures are of the mean over directions. In the worst one, half of the heat is carried by modes that hold 2.1% of the heat capacity, and the carriers' velocities have a median component that way of 1.7 km/s, and their lifetimes a median of 0.05 ps. In the best, those are 2.5%, 1.8 km/s and 0.05 ps.", "By frequency, in steps of 50 cm⁻¹ from zero, the shares of the heat are 32, 30, 19, 1, 1, 4 and 13%. By branch, counted from the lowest at each wavevector, the first 6 carry 17, 24, 18, 7, 11 and 5%, and the other 12 together 19%.", "These are the 8 modes with the largest shares of the heat on this mesh of 2,106 wavevectors, each with its number of equivalent wavevectors, its frequency, speed and lifetime, and their joint share: branch 1 at q = (1/9, 1/13, 0), ×4, 15 cm⁻¹, 3.6 km/s, 0.45 ps, 1.7%; branch 3 at q = (1/9, 0, 0), ×2, 27 cm⁻¹, 4.8 km/s, 0.43 ps, 1.6%; branch 3 at q = (0, 0, 1/9), ×2, 24 cm⁻¹, 4.8 km/s, 0.42 ps, 1.4%; branch 3 at q = (0, 1/13, 0), ×2, 27 cm⁻¹, 4.6 km/s, 0.33 ps, 1.3%; branch 3 at q = (1/9, 1/13, 0), ×4, 43 cm⁻¹, 5.5 km/s, 0.13 ps, 1.1%; branch 2 at q = (1/9, 0, −1/9), ×2, 14 cm⁻¹, 3.1 km/s, 0.61 ps, 0.9%; branch 2 at q = (0, 0, 1/9), ×2, 18 cm⁻¹, 3.9 km/s, 0.41 ps, 0.9%; branch 2 at q = (1/9, 0, 0), ×2, 18 cm⁻¹, 3.8 km/s, 0.38 ps, 0.9%. The modes nearest Γ also stand for the longer waves that the mesh misses, so their shares, and those of the lowest frequencies, depend on the mesh. The four-phonon rates are sampled at random, so the lifetime and share of a mode that is scattered mostly that way can be far off.", "It would be 123% higher without four-phonon scattering, the same with one isotope of each element, and the same by relaxation times. Tunnelling between modes gives 96% of it, or 0.97 W/(m K), which is left out of the shares of the heat above. In grains of 100 nm, whose walls scatter every phonon, it is 1.01 W/(m K), or 100% as much. Of the heat in those grains, tunnelling aside, half is carried below 81 cm⁻¹ and nine tenths below 310, and the lowest three branches carry 58%. With the bulk crystal's tunnelling, the conductivity within such a grain is 0.17 W/(m K) along a, 1.57 along b and 1.07 along c. Tunnelling isn't calculated again for the mean values without four-phonon scattering, with one isotope of each element and in grains, but is held at 0.97 W/(m K).", "By the fitted force constants, the lowest optical mode at Γ is 67 cm⁻¹, moving the atoms mostly along a, with 86% of its kinetic energy on Sr and 14% on C; and the lowest mode of the waves that double the cell, at q = (0, 0, 1/2), is 43 cm⁻¹, moving the atoms mostly along a, with 83% of its kinetic energy on Sr and 17% on C.", "At 600 K its phonons are strongly damped. Heat then also shifts their frequencies, which is left out, and can change the value by a third or more. The widths and the four-phonon share may be too high, and the conductivity too low, since the crystal has stiff bonds, with phonons up to 1915 cm⁻¹, and where such bonds swing, as in a molecular ion, this method can overstate four-phonon scattering.", "A separate calculation of its harmonic spectrum, by frozen waves, found no imaginary mode at its own wavevectors."]}, "run_times": {"this_property": ["Drawing of randomly displaced supercells: 2 s on 4 vCPUs (AMD EPYC).", "r²SCAN single point, 234 runs: from 7 s (18 atoms, 16 k-points) to 21 s (30 atoms, 16 k-points) on 4 vCPUs (AMD EPYC), summing to 52 min.", "r²SCAN single point, 14 runs (30 atoms): from 6 s (18 k-points) to 11 s (3×3×3 k-mesh) on 16 vCPUs (AMD EPYC), summing to 2.0 min.", "r²SCAN DFPT permittivity and Born charges with their ground state (6 atoms, 144 k-points, further k-points of its own for the field's response): 7 s on 16 vCPUs (AMD EPYC).", "phono3py and FourPhonon, phonon Boltzmann transport with three-phonon scattering and randomly sampled four-phonon processes, after a fit of force constants to given forces (6 atoms, 2,106 three-phonon q-points): 6.7 min on 16 vCPUs (AMD EPYC).", "Together these used 5.8 vCPU-hours."]}}